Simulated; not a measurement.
{"formula": "Nb2Ir2GaSb", "space_group": "I-42d", "property": "point defect", "of": {"defect": "C on Sb's site"}, "method": {"name": "HSE06 supercell at one k-point, with the atoms held where r²SCAN left them after a search in PBEsol, and corrected for its size", "program": "VASP 6.6.1, with our DFT code for the band gap and the permittivities, and pydefect 0.10.1 for the correction"}, "notes": ["Only the nearest neighbours are listed, so longer bonds may be left out.", "The remaining notes are on the crystal's structure and ground state.", "In an intermetallic compound, boride, carbide or silicide of a transition metal, the gap in r²SCAN can be too wide as well as too narrow."], "caution": "Some of these results are doubtful; see the notes after them.", "values": {"host_band_gap_eV": 0.97, "stable_charges": null, "transition_levels": [{"charges": "+1/0", "above_valence_band_eV": null, "below_conduction_band_eV": null}, {"charges": "0/-1", "above_valence_band_eV": null, "below_conduction_band_eV": null}]}, "structure": {"cell": {"a": 6.107, "c": 12.198}, "sites": [["Nb", "8c", 0, 0, 0.2445], ["Ir", "8d", 0.2458, 0.25, 0.125], ["Ga", "4a", 0, 0, 0], ["Sb", "4b", 0, 0, 0.5]], "relaxed_in": "r²SCAN", "starting_structure": "a calculated one from the Open Quantum Materials Database"}, "ground_state": {"method": "r²SCAN", "program": "our DFT code", "energy_above_hull_meV_per_atom": 0, "magnetic_order": "none"}, "notes_on_the_results": {"notes": ["Charges from +1 to −1 were calculated, in a supercell of 60 atoms whose images lie 11.4 Å apart. There, at one mean-value k-point, away from Γ, VASP relaxed nine defect structures with PBEsol, and then, with r²SCAN, the best at each charge that the defect held. A relaxation stops, often at its first step in the second functional, once it is predicted to gain under 4 meV more in the first or 8 meV in the second, and that gain is counted. One that runs out of steps may have up to 50 meV left. The size correction (after Kumagai and Oba) uses a static permittivity of 28, from our DFT code's perturbation theory with r²SCAN. That functional gives this crystal a direct gap of only 0.55 eV, so the permittivity is a rough one, from a coarse k-mesh that avoids the points of high symmetry.", "VASP then ran HSE06 on three of the defect's structures and on the perfect cell, with the atoms held. Those are the states that were stable in r²SCAN or might become so, and the hybrid hasn't tested any other charge. The valence-band top is the perfect cell's highest level, moved by r²SCAN's step from its k-point to the true top, and the gap of 1.0 eV is HSE06's by our DFT code. These values leave out spin–orbit coupling, which narrows the ground state's gap by 0.02 eV.", "A carrier is widely spread in the hybrid. In so small a cell its exchange with itself and the size correction then make its level too deep, so that isn't settled. In our tests such acceptors came out 0.15 to 0.35 eV deeper than measured.", "As the Fermi level rises through the gap, the defect's charge seems to go from +1 to 0, then −1. (+1/0) isn't settled, and came out 0.15 eV above the valence-band top and 0.82 eV below the conduction-band bottom. (0/−1) isn't settled, and came out 0.16 eV above the valence-band top and 0.82 eV below the conduction-band bottom.", "Counting from the valence-band top, the study from r²SCAN's energies, in the same gap, has (0/−1) shallow, under 0.01 eV from the valence-band top by a hydrogen-like model.", "At a charge of −1, it has 4 Ir at 2.52 to 2.57 Å and 6 Nb at 2.93 to 3.05 Å, where Sb had 4 Ir at 2.66 Å and 6 Nb at 3.05 to 3.12 Å. At a charge of 0, with one unpaired electron and 65% of the atoms' spin on four Nb, it has 3 Ir at 2.12 to 2.74 Å and 3 Nb at 2.53 to 2.81 Å, where Sb had 4 Ir at 2.66 Å and 6 Nb at 3.05 to 3.12 Å (of which 3 Nb are now 3.33 to 3.70 Å away and 1 Ir is now 3.38 Å away), and lies 0.7 Å off the site. At a charge of +1, it has 3 Ir at 2.09 to 2.74 Å and 3 Nb at 2.53 to 2.77 Å, where Sb had 4 Ir at 2.66 Å and 6 Nb at 3.05 to 3.12 Å (of which 3 Nb are now 3.39 to 3.74 Å away and 1 Ir is now 3.42 Å away), and lies 0.8 Å off the site.", "At a charge of +1 a carrier has a wide orbital, which in so small a cell gains up to 0.12 eV too much by exchange with itself, so it may be bound that much less."], "on_the_method": {"known_error": "Only two deep acceptors' levels were checked, which were 0.06 and 0.13 eV deeper than measured."}}, "run_times": {"this_property": ["Our DFT code, r²SCAN single point (12 atoms, 36 k-points): 15 s on 4 vCPUs (Intel Xeon).", "Our DFT code, HSE06 single point with band energies (12 atoms, 75 k-points, bands at 4 k-points): 89 s on 16 vCPUs (AMD EPYC).", "Our DFT code, r²SCAN single point with band energies (12 atoms, 75 k-points, bands at 4 k-points): 15 s on 4 vCPUs (Intel Xeon).", "Our DFT code, r²SCAN DFPT permittivity and Born charges with their ground state (12 atoms, 32 k-points): 17 min on 4 vCPUs (Intel Xeon).", "Our DFT code, r²SCAN DFPT Γ-point phonons with their ground state (12 atoms, 32 k-points): 15 min on 16 vCPUs (Intel Xeon).", "pydefect, finite-size charge corrections, 10 runs: 2 s each on 4 vCPUs (AMD EPYC), summing to 20 s.", "Its runs, timed or not, include those on the perfect crystal, and the semilocal search for the defect's structures."]}}